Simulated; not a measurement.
{"series": "Sharp joins with Sc-terminated Al2Sc(111)", "what_changes": "the other conductor, and with it the match of the lattices", "about": "These values are gathered from the members' own records, and the series may have further members that aren't given here. A pair of members is compared in the methods that have both. The methods disagree on it if two put it in opposite orders, each by more than any stated margin, and it's otherwise too close to tell if one is within that margin. Signs are counted likewise. A percentage is null where the mean size is within the margin. Agreement between methods doesn't show that they're right.", "quantities": [{"quantity": "the specific resistance at 300 K, in fΩ m²", "methods_and_checks": ["Landauer transmission at zero bias between perfect leads, by plane-wave DFT, with every method on one structure. The value is 1/G − (1/G₁ + 1/G₂)/2, where G₁ and G₂ are the ballistic conductances of the two leads alone. This method missed its lab check. On sharp joins of 27 pairs of elemental metals, the main method differed from the resistances measured in cold, mostly sputtered multilayers by a factor of 1.8 on average, with 16 too high, and several off by over threefold. A magnet counted by a quarter of the sum of its two spins' resistances. Without the 4 pairs that mix most in those samples the mean factor was 1.6. Where two pairs' measurements differ by over 75%, it ordered them rightly 83% of the time. Through a layer of h-BN it was many orders of magnitude under the one measurement, whose transferred sheet may not have been in clean contact. We found no usable measurement for a conducting liner, a residue or a compound's join."], "members": [{"member": "Cu(111)", "note": "4:1 cells of Cu:Al2Sc, with their closest rows 0° apart and strains of up to 2.8%. Other forms, in r²SCAN: 1.43 (0.00 J/m² higher).", "r²SCAN": 1.44, "PBEsol": 1.44, "LAK": 1.48}, {"member": "Mo(110)", "note": "14:4 cells of Mo:Al2Sc, with their closest rows 0° apart and strains of up to 1.9%. The given form has 12 atoms added to the upper Al2Sc's perfect face. That takes diffusion, so a real interface needn't reach it. The upper Al2Sc is Sc-terminated as cut and when bare, but here its first layer is 9 Al + 3 Sc. Other forms, in r²SCAN: 2.28 (0.02 J/m² higher, and with moments of up to 0.3 μB).", "r²SCAN": 2.36, "PBEsol": 2.29, "LAK": 2.44}, {"member": "Ru(0001)", "note": "4:1 cells of Ru:Al2Sc, with their closest rows 0° apart and strains of up to 0.6%. Other forms, in r²SCAN: 2.44 (0.02 J/m² higher).", "r²SCAN": 2.52, "PBEsol": 2.47, "LAK": 2.5}], "agreement": {"margin": 0.02, "all methods": {"on_each_member's_sign": {"agree": 3, "disagree": 0}, "on_each_pair's_order": {"agree": 3, "disagree": 0}}, "PBEsol against r²SCAN": {"on_each_member's_sign": {"agree": 3, "disagree": 0}, "on_each_pair's_order": {"agree": 3, "disagree": 0}, "mean_difference": -0.04, "mean_absolute_difference_as_percent_of_the_mean_size": 1.9, "mean_absolute_difference_in_changes_between_members_as_percent_of_their_mean_size": 6.5}, "LAK against r²SCAN": {"on_each_member's_sign": {"agree": 3, "disagree": 0}, "on_each_pair's_order": {"agree": 3, "disagree": 0}, "mean_difference": 0.0333, "mean_absolute_difference_as_percent_of_the_mean_size": 2.2, "mean_absolute_difference_in_changes_between_members_as_percent_of_their_mean_size": 9.3}}}, {"quantity": "the work of adhesion (the least, where several interfaces were parted), in J/m²", "methods_and_checks": ["Plane-wave DFT, at 0 K, with the other methods as single points. Works of adhesion missed our lab check, on 12 similar pairs, nearly all with Cu. Clean cells at 0 K differed from the measurements, most of which were made hot, by 99% of their size on average (10 too high)."], "members": [{"member": "Cu(111)", "note": "4:1 cells of Cu:Al2Sc, with their closest rows 0° apart and strains of up to 2.8%.", "r²SCAN": 2.98, "PBEsol": 3.15, "RPBE": 2.4}, {"member": "Mo(110)", "note": "14:4 cells of Mo:Al2Sc, with their closest rows 0° apart and strains of up to 1.9%. The given form has 12 atoms added to the upper Al2Sc's perfect face. That takes diffusion, so a real interface needn't reach it. The upper Al2Sc is Sc-terminated as cut and when bare, but here its first layer is 9 Al + 3 Sc.", "r²SCAN": 3.18, "PBEsol": 3.41, "RPBE": 2.77}, {"member": "Ru(0001)", "note": "4:1 cells of Ru:Al2Sc, with their closest rows 0° apart and strains of up to 0.6%.", "r²SCAN": 4.12, "PBEsol": 4.28, "RPBE": 3.55}], "agreement": {"margin": 0.05, "all methods": {"on_each_member's_sign": {"agree": 3, "disagree": 0}, "on_each_pair's_order": {"agree": 3, "disagree": 0}}, "PBEsol against r²SCAN": {"on_each_member's_sign": {"agree": 3, "disagree": 0}, "on_each_pair's_order": {"agree": 3, "disagree": 0}, "mean_difference": 0.187, "mean_absolute_difference_as_percent_of_the_mean_size": 5.4, "mean_absolute_difference_in_changes_between_members_as_percent_of_their_mean_size": 6.1}, "RPBE against r²SCAN": {"on_each_member's_sign": {"agree": 3, "disagree": 0}, "on_each_pair's_order": {"agree": 3, "disagree": 0}, "mean_difference": -0.52, "mean_absolute_difference_as_percent_of_the_mean_size": 15.2, "mean_absolute_difference_in_changes_between_members_as_percent_of_their_mean_size": 14.9}}}]}